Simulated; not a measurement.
{"formula": "MnSb2F8", "space_group": "C2/m", "property": "phonon spectrum", "method": {"name": "harmonic phonons by finite displacements in r²SCAN+U+rVV10", "program": "Our DFT code for the forces and phonopy 4.13 for the dynamical matrices, with our own scripts for the force constants, their interpolation and the sums", "known_error": "In our tests of r²SCAN, 11 of 136 crystals with a measured structure had an imaginary mode, and in 7 crystals whose lowest mode was at 20i to 73i cm⁻¹, VASP's lay within 9 cm⁻¹ of it. Those tests had phonopy's usual interpolation, and not this one, which hasn't been tested against measurement. It's least sure for the softest sound waves, which it can make too stiff or too soft, above all in layers, chains or molecules."}, "notes": ["The force constants are from frozen waves at 8 distinct wavevectors, on a superlattice that is at least 10 Å across.", "Its magnetic state has less symmetry than its space group, as has any distortion that comes with it, which can split modes, and where it makes two kinds of one named point, the softer is listed.", "The LO–TO splitting is from Born charges and ε∞ found by perturbation theory in our DFT code with PBEsol+U, on the crystal as relaxed in PBEsol+U, with a U of 3.9 eV on Mn, so the longitudinal modes and the highest frequency are less sure than the rest.", "The optical frequencies at Γ are without the shift of the longitudinal modes.", "The zone's boundary is listed only where a wave doubles the cell.", "A negative frequency is an imaginary one.", "Wavevectors q are in the reciprocal axes of the conventional cell.", "The values leave out spin–orbit coupling.", "The remaining notes are on the crystal's structure and ground state.", "In our tests on five chlorides and bromides, the gap in r²SCAN with a U was up to 1.5 eV too narrow. We have tested no fluoride, whose gap may be several eV too narrow.", "r²SCAN+U+rVV10 can choose the wrong magnetic order, or give one to a crystal that really has none."], "caution": "Some of these results are doubtful; see the notes after them.", "structure": {"cell": {"a": 9.373, "b": 7.026, "c": 5.111, "beta": 107.07}, "sites": [["Mn", "2a", 0, 0, 0], ["Sb", "4i", 0.3379, 0, 0.6839], ["F", "4i", 0.133, 0, 0.7199], ["F", "4i", 0.3907, 0, 0.0896], ["F", "8j", 0.1479, 0.2032, 0.2343]], "relaxed_in": "r²SCAN+U+rVV10 (U = 1.7 eV on Mn)", "starting_structure": "a calculated one from the Alexandria database"}, "values": {"has_imaginary_modes": true, "most_imaginary_frequency_cm-1": -19, "most_imaginary_at": "q = (0, 0, 1/2)", "highest_frequency_cm-1": 589, "optical_frequencies_at_gamma_cm-1": [69, 87, 95, 106, 111, 113, 117, 128, 137, 169, 179, 189, 215, 231, 233, 240, 248, 262, 269, 273, 274, 302, 320, 339, 420, 420, 447, 470, 522, 536], "highest_longitudinal_frequency_at_gamma_cm-1": 589, "frequencies_at_zone_boundary_cm-1": {"q = (0, 0, 1/2)": [-19, 58, 59, 63, 75, 90, 91, 115, 127, 131, 131, 135, 168, 193, 201, 203, 209, 247, 258, 260, 270, 275, 278, 294, 296, 324, 334, 420, 422, 466, 482, 534, 577], "q = (1, 0, 1/2)": [37, 43, 62, 78, 79, 102, 104, 115, 117, 122, 130, 152, 159, 161, 170, 217, 228, 243, 244, 244, 251, 275, 291, 303, 306, 317, 335, 411, 449, 464, 494, 520, 564], "q = (1/2, 1/2, 0)": [43, 63, 68, 70, 81, 86, 98, 111, 115, 130, 131, 157, 161, 180, 187, 211, 220, 238, 245, 247, 260, 272, 291, 305, 334, 353, 380, 398, 426, 470, 503, 532, 544], "q = (1, 0, 0)": [51, 57, 63, 69, 95, 97, 100, 110, 114, 124, 127, 137, 154, 176, 185, 198, 225, 228, 241, 251, 271, 277, 285, 305, 316, 329, 335, 423, 444, 463, 493, 529, 547], "q = (1/2, 1/2, 1/2)": [58, 58, 73, 75, 83, 86, 103, 104, 110, 136, 139, 156, 166, 174, 186, 197, 222, 240, 244, 256, 265, 270, 288, 289, 331, 365, 381, 394, 418, 466, 489, 508, 578]}, "dispersion_cm-1": {"(ζ, 0, 0)": {"ζ = 0": [0, 0, 0, 69, 87, 95, 106, 111, 117, 128, 136, 165, 169, 179, 189, 215, 233, 240, 245, 248, 262, 272, 274, 302, 308, 320, 339, 420, 421, 470, 510, 536, 555], "ζ = 1/2*": [34, 41, 59, 70, 87, 94, 101, 107, 114, 126, 129, 146, 176, 177, 193, 211, 212, 240, 244, 248, 267, 271, 285, 303, 315, 324, 334, 422, 428, 468, 503, 533, 553], "ζ = 1": [51, 57, 63, 69, 95, 97, 100, 110, 114, 124, 127, 137, 154, 176, 185, 198, 225, 228, 241, 251, 271, 277, 285, 305, 316, 329, 335, 423, 444, 463, 493, 529, 547]}, "(0, ζ, 0)": {"ζ = 0": [0, 0, 0, 69, 89, 106, 111, 113, 117, 127, 128, 137, 169, 179, 200, 215, 231, 233, 248, 262, 263, 269, 273, 275, 302, 339, 420, 420, 447, 470, 515, 522, 536], "ζ = 1/2*": [28, 55, 71, 75, 82, 94, 104, 113, 116, 122, 133, 160, 162, 165, 191, 210, 233, 236, 245, 245, 252, 279, 282, 309, 336, 357, 383, 386, 442, 466, 511, 525, 542], "ζ = 1": [51, 57, 63, 69, 95, 97, 100, 110, 114, 124, 127, 137, 154, 176, 185, 198, 225, 228, 241, 251, 271, 277, 285, 305, 316, 329, 335, 423, 444, 463, 493, 529, 547]}, "(0, 0, ζ)": {"ζ = 0": [0, 0, 0, 69, 87, 95, 106, 111, 117, 128, 130, 139, 169, 189, 204, 215, 233, 240, 245, 248, 262, 269, 274, 302, 305, 320, 339, 420, 424, 458, 470, 536, 578], "ζ = 1/4*": [26, 40, 48, 49, 87, 90, 100, 108, 123, 128, 130, 140, 180, 181, 203, 212, 213, 245, 254, 255, 268, 272, 276, 297, 299, 322, 337, 420, 422, 462, 479, 534, 577], "ζ = 1/2": [-19, 58, 59, 63, 75, 90, 91, 115, 127, 131, 131, 135, 168, 193, 201, 203, 209, 247, 258, 260, 270, 275, 278, 294, 296, 324, 334, 420, 422, 466, 482, 534, 577]}}, "density_of_states": {"bin_width_cm-1": 40, "percent_of_modes": [2, 11, 14, 11, 8, 8, 12, 8, 6, 3, 5, 4, 4, 3, 2], "percent_imaginary": "<0.1"}, "mean_frequency_cm-1": null, "zero_point_energy_meV_per_atom": null, "vibrational_entropy_J_per_K_mol_atoms": null, "isochoric_heat_capacity_J_per_K_mol_atoms": null}, "ground_state": {"method": "r²SCAN+U+rVV10", "program": "our DFT code", "energy_above_hull_meV_per_atom": 12, "magnetic_order": "antiferromagnetic"}, "notes_on_the_results": {"notes": ["For the interpolation, each force constant, apart from the dipoles' part, which is summed by Ewald's method, is shared among its pair's periodic images, with weights that fall as the seventh power of their distance, and the shares are then adjusted to meet Born and Huang's conditions of rotational invariance and zero stress. That leaves the modes at the superlattice's own wavevectors as they were calculated.", "There are imaginary modes at 1 of the 8 wavevectors that were calculated. The lowest calculated mode is 19i cm⁻¹ at q = (0, 0, 1/2). It has 100% of its kinetic energy on F. F moves furthest. So the crystal would probably distort at 0 K, unless zero-point motion prevents it. Heat can make such a structure stable, which harmonic phonons can't show.", "The sums over the modes don't count as values, since they need every mode to be real. With every imaginary mode taken as a real one of the same size, the sums over the zone give a mean frequency of 238 cm⁻¹, a zero-point energy of 44.3 meV per atom, and at 298 K an entropy of 28.5 and a heat capacity of 21.8 J/(K·mol of atoms).", "The forces are those of its calculated antiferromagnetic order at 0 K.", "The dispersion's lines are in the reciprocal axes of the conventional cell, and run from Γ up to the wave that doubles the primitive cell. A point with * is interpolated, which is least sure for the lowest branches, and can make a real mode imaginary, or an imaginary one real. At ζ = 0 the longitudinal modes have their shift for that direction. The moments make some equivalent directions unlike. Each line is only one of those, and its indices don't say which."]}, "run_times": {"this_property": ["Our DFT code, r²SCAN+U+rVV10 single point, 163 runs (spin-polarised): from 8 s (22 atoms, 32 k-points) to 84 s (44 atoms, 16 k-points) on 16 vCPUs, summing to 66 min.", "Our DFT code, PBEsol+U single point (22 atoms, 32 k-points, spin-polarised): 16 s on 4 vCPUs (Intel Xeon).", "Our DFT code, PBEsol+U relaxation, 2 runs (22 atoms, spin-polarised): 19 s (32 k-points, 10 steps) and 20 s (144 k-points, 2 steps) on 16 vCPUs (Intel Xeon).", "Our DFT code, PBEsol+U single point with band energies, 3 runs (22 atoms, 144 k-points, spin-polarised): from 21 s (bands at 45 k-points) to 64 s (bands at 130 k-points) on 16 vCPUs (Intel Xeon), summing to 1.9 min.", "Our DFT code, PBEsol+U DFPT permittivity and Born charges with their ground state (22 atoms, 32 k-points, further k-points of its own for the field's response, spin-polarised): 38 s on 16 vCPUs (Intel Xeon).", "phonopy, phonon spectrum and thermal properties from given force constants (11 atoms): 5 s on 4 vCPUs (AMD EPYC).", "phonopy, phonon spectrum and thermal properties from given force constants (11 atoms): 45 s on 1 vCPU (Intel Xeon).", "phonopy, phonon density of states from given force constants (11 atoms): 17 s on 1 vCPU (Intel Xeon).", "phonopy, phonon dispersion from given force constants (11 atoms): 1 s on 1 vCPU (Intel Xeon).", "Together these used 19 vCPU-hours."]}}